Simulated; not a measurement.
{"series": "Ni adatoms on metals' close-packed faces", "what_changes": "the substrate's metal", "about": "These values are gathered from the members' own records, and the series may have further members that aren't given here. A pair of members is compared in the methods that have both. The methods disagree on it if two put it in opposite orders, each by more than any stated margin, and it's otherwise too close to tell if one is within that margin. Signs are counted likewise. A percentage is null where the mean size is within the margin. Agreement between methods doesn't show that they're right.", "quantities": [{"quantity": "barrier for hopping, in the easiest direction, in eV", "methods_and_checks": ["Plane-wave PAW in the DFT code. Sites and paths were searched on a learned potential that was corrected to each member's first method, and were converged in every semilocal one, while any hybrid's values are single points. A barrier for hopping is the highest saddle on the lowest route that was found from the adatom's lowest site to a copy of it, less that site's energy. On flat faces, mostly of metals, r²SCAN+rVV10's barriers have a median error of 26% against 87 measurements, which misses our mark of 20%."], "members": [{"member": "Mg(0001)", "note": "Its own record lists a doubt, and the adatom is only metastable on the surface. A rearranged structure has an adsorption energy of -4.27 eV in r²SCAN+rVV10.", "r²SCAN+rVV10": 0.078, "PBEsol": 0.103, "RPBE": 0.064}, {"member": "Al(111)", "r²SCAN+rVV10": 0.063, "PBEsol": 0.1, "RPBE": 0.066}, {"member": "Ti(0001)", "note": "Its own record lists a doubt.", "PBEsol": 0.189, "r²SCAN+rVV10": 0.118, "RPBE": 0.155}, {"member": "Co(0001)", "RPBE": 0.142, "r²SCAN+rVV10": 0.048}, {"member": "fcc Co(111)", "RPBE": 0.138, "r²SCAN+rVV10": 0.067}, {"member": "Ni(111)", "RPBE": 0.096, "r²SCAN+rVV10": 0.096}, {"member": "Cu(111)", "r²SCAN+rVV10": 0.054, "PBEsol": 0.05, "RPBE": 0.042}, {"member": "Zn(0001)", "note": "Its own record lists a doubt.", "r²SCAN+rVV10": 0.028, "PBEsol": 0.009, "RPBE": 0.107}, {"member": "Zr(0001)", "note": "Its own record lists a doubt, and the adatom is only metastable on the surface. A rearranged structure has an adsorption energy of -5.95 eV in PBEsol.", "PBEsol": 0.244, "r²SCAN+rVV10": 0.209, "RPBE": 0.195}, {"member": "Ru(0001)", "r²SCAN+rVV10": 0.257, "PBEsol": 0.272, "RPBE": 0.233}, {"member": "Rh(111)", "note": "Its own record lists a doubt.", "PBEsol": 0.147, "r²SCAN+rVV10": 0.187, "RPBE": 0.139}, {"member": "Pd(111)", "note": "Its own record lists a doubt.", "PBEsol": 0.147, "r²SCAN+rVV10": 0.173, "RPBE": 0.134}, {"member": "Ag(111)", "r²SCAN+rVV10": 0.074, "PBEsol": 0.075, "RPBE": 0.053}, {"member": "Hf(0001)", "note": "Its own record lists a doubt.", "PBEsol": 0.251, "r²SCAN+rVV10": 0.212, "RPBE": 0.243}, {"member": "Re(0001)", "r²SCAN+rVV10": 0.334, "PBEsol": 0.44, "RPBE": 0.391}, {"member": "Os(0001)", "r²SCAN+rVV10": 0.374, "PBEsol": 0.349, "RPBE": 0.308}, {"member": "Ir(111)", "note": "Its own record lists a doubt.", "r²SCAN+rVV10": 0.258, "PBEsol": 0.223, "RPBE": 0.198}, {"member": "Pt(111)", "note": "Its own record lists a doubt.", "r²SCAN+rVV10": 0.247, "PBEsol": 0.251, "RPBE": 0.217}, {"member": "Au(111)", "r²SCAN+rVV10": 0.108, "PBEsol": 0.155, "RPBE": 0.111}], "agreement": {"margin": 0.02, "RPBE against r²SCAN+rVV10": {"on_each_member's_sign": {"agree": 19, "disagree": 0}, "on_each_pair's_order": {"agree": 125, "disagree": 14, "too_close_to_tell": 32}, "mean_difference": 0.00247, "mean_absolute_difference_as_percent_of_the_mean_size": 23.6, "mean_absolute_difference_in_changes_between_members_as_percent_of_their_mean_size": 46.0}, "PBEsol against r²SCAN+rVV10": {"on_each_member's_sign": {"agree": 15, "disagree": 0, "too_close_to_tell": 1}, "on_each_pair's_order": {"agree": 100, "disagree": 5, "too_close_to_tell": 15}, "mean_difference": 0.0144, "mean_absolute_difference_as_percent_of_the_mean_size": 19.1, "mean_absolute_difference_in_changes_between_members_as_percent_of_their_mean_size": 38.4}}}, {"quantity": "adsorption energy, in eV", "methods_and_checks": ["Plane-wave PAW in the DFT code. Sites and paths were searched on a learned potential that was corrected to each member's first method, and were converged in every semilocal one, while any hybrid's values are single points. An adsorption energy is from the clean slab and the free atom, and is negative where the atom binds. Against 26 measured adsorption energies of metal atoms, nearly all on metals, r²SCAN+rVV10's median error is 26% (0.53 eV; always guessing the measured median gives 15%), and it binds too strongly in 21. That misses our mark of 10%."], "members": [{"member": "Mg(0001)", "note": "Its own record lists a doubt, and the adatom is only metastable on the surface. A rearranged structure has an adsorption energy of -4.27 eV in r²SCAN+rVV10.", "r²SCAN+rVV10": -2.881, "PBEsol": -3.712, "RPBE": -2.836}, {"member": "Al(111)", "r²SCAN+rVV10": -3.861, "PBEsol": -4.683, "RPBE": -3.658}, {"member": "Ti(0001)", "note": "Its own record lists a doubt.", "PBEsol": -5.604, "r²SCAN+rVV10": -4.484, "RPBE": -4.387}, {"member": "Co(0001)", "RPBE": -3.274, "r²SCAN+rVV10": -3.783}, {"member": "fcc Co(111)", "RPBE": -3.347, "r²SCAN+rVV10": -3.923}, {"member": "Ni(111)", "RPBE": -3.113, "r²SCAN+rVV10": -3.606}, {"member": "Cu(111)", "r²SCAN+rVV10": -3.138, "PBEsol": -3.609, "RPBE": -2.583}, {"member": "Zn(0001)", "note": "Its own record lists a doubt.", "r²SCAN+rVV10": -2.671, "PBEsol": -3.42, "RPBE": -2.541}, {"member": "Zr(0001)", "note": "Its own record lists a doubt, and the adatom is only metastable on the surface. A rearranged structure has an adsorption energy of -5.95 eV in PBEsol.", "PBEsol": -5.498, "r²SCAN+rVV10": -4.631, "RPBE": -4.421}, {"member": "Ru(0001)", "r²SCAN+rVV10": -4.045, "PBEsol": -4.734, "RPBE": -3.601}, {"member": "Rh(111)", "note": "Its own record lists a doubt.", "PBEsol": -4.295, "r²SCAN+rVV10": -3.782, "RPBE": -3.196}, {"member": "Pd(111)", "note": "Its own record lists a doubt.", "PBEsol": -4.039, "r²SCAN+rVV10": -3.79, "RPBE": -3.016}, {"member": "Ag(111)", "r²SCAN+rVV10": -2.611, "PBEsol": -3.066, "RPBE": -2.048}, {"member": "Hf(0001)", "note": "Its own record lists a doubt.", "PBEsol": -5.666, "r²SCAN+rVV10": -4.856, "RPBE": -4.577}, {"member": "Re(0001)", "r²SCAN+rVV10": -4.253, "PBEsol": -4.957, "RPBE": -3.841}, {"member": "Os(0001)", "r²SCAN+rVV10": -4.437, "PBEsol": -5.102, "RPBE": -3.977}, {"member": "Ir(111)", "note": "Its own record lists a doubt.", "r²SCAN+rVV10": -4.063, "PBEsol": -4.622, "RPBE": -3.512}, {"member": "Pt(111)", "note": "Its own record lists a doubt.", "r²SCAN+rVV10": -4.183, "PBEsol": -4.393, "RPBE": -3.392}, {"member": "Au(111)", "r²SCAN+rVV10": -3.026, "PBEsol": -3.576, "RPBE": -2.512}], "agreement": {"margin": 0.02, "all methods": {"on_each_member's_sign": {"agree": 19, "disagree": 0}, "on_each_pair's_order": {"agree": 156, "disagree": 11, "too_close_to_tell": 4}}, "RPBE against r²SCAN+rVV10": {"on_each_member's_sign": {"agree": 19, "disagree": 0}, "on_each_pair's_order": {"agree": 157, "disagree": 10, "too_close_to_tell": 4}, "mean_difference": 0.431, "mean_absolute_difference_as_percent_of_the_mean_size": 11.4, "mean_absolute_difference_in_changes_between_members_as_percent_of_their_mean_size": 32.4}, "PBEsol against r²SCAN+rVV10": {"on_each_member's_sign": {"agree": 16, "disagree": 0}, "on_each_pair's_order": {"agree": 111, "disagree": 7, "too_close_to_tell": 2}, "mean_difference": -0.641, "mean_absolute_difference_as_percent_of_the_mean_size": 16.9, "mean_absolute_difference_in_changes_between_members_as_percent_of_their_mean_size": 32.4}}}, {"quantity": "barrier for exchange with a surface atom, in eV", "methods_and_checks": ["Plane-wave PAW in the DFT code. Sites and paths were searched on a learned potential that was corrected to each member's first method, and were converged in every semilocal one, while any hybrid's values are single points. In an exchange the adatom takes a surface atom's place, and that atom becomes the adatom. On flat faces, mostly of metals, r²SCAN+rVV10's barriers have a median error of 26% against 87 measurements, which misses our mark of 20%."], "members": [{"member": "Al(111)", "r²SCAN+rVV10": 0.347, "PBEsol": 0.199, "RPBE": 0.255}, {"member": "Zn(0001)", "note": "Its own record lists a doubt.", "r²SCAN+rVV10": 0.576, "PBEsol": 0.504, "RPBE": 0.498}, {"member": "Au(111)", "r²SCAN+rVV10": 0.684, "PBEsol": 0.927, "RPBE": 0.505}], "agreement": {"margin": 0.02, "all methods": {"on_each_member's_sign": {"agree": 3, "disagree": 0}, "on_each_pair's_order": {"agree": 2, "disagree": 0, "too_close_to_tell": 1}}, "PBEsol against r²SCAN+rVV10": {"on_each_member's_sign": {"agree": 3, "disagree": 0}, "on_each_pair's_order": {"agree": 3, "disagree": 0}, "mean_difference": 0.00767, "mean_absolute_difference_as_percent_of_the_mean_size": 28.8, "mean_absolute_difference_in_changes_between_members_as_percent_of_their_mean_size": 116.0}, "RPBE against r²SCAN+rVV10": {"on_each_member's_sign": {"agree": 3, "disagree": 0}, "on_each_pair's_order": {"agree": 2, "disagree": 0, "too_close_to_tell": 1}, "mean_difference": -0.116, "mean_absolute_difference_as_percent_of_the_mean_size": 21.7, "mean_absolute_difference_in_changes_between_members_as_percent_of_their_mean_size": 30.0}}}]}